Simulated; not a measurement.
{"formula": "MgCu6In", "space_group": "Amm2", "property": "Bader charges", "method": {"name": "r²SCAN, with Bader's analysis of the density", "program": "our DFT code", "known_error": "In our tests on over 100 crystals, our DFT code's and VASP's mean charges of an element differed by 0.01 e in the median, and by about 0.3 e at most, in perchlorates, where our DFT code's match a calculation with all the electrons."}, "notes": ["A Bader charge is not an oxidation state: in a salt it's usually smaller, and in an alloy it also counts how the atoms share the space.", "Our own script averages the atoms' charges, and gives any maximum of the density on a bond between two like atoms of a non-metal or metalloid to those atoms.", "Electrons between the atoms, as in an electride, count as an atom's unless the density has a maximum there."], "values": {"mean_charges_e": {"Mg": 1.58, "Cu": -0.32, "In": 0.36}, "mean_basin_volumes_Å3": {"Mg": 5.5, "Cu": 14.3, "In": 16.2}}, "structure": {"cell": {"a": 4.316, "b": 5.443, "c": 9.137}, "sites": [["Mg", "2a", 0, 0, 0], ["Cu", "2a", 0, 0, 0.501], ["Cu", "2b", 0.5, 0, 0.8208], ["Cu", "4d", 0, 0.2299, 0.7422], ["Cu", "4e", 0.5, 0.2336, 0.5765], ["In", "2b", 0.5, 0, 0.3196]], "relaxed_in": "r²SCAN", "starting_structure": "a calculated one from the Alexandria database"}, "ground_state": {"method": "r²SCAN", "program": "our DFT code", "energy_above_hull_meV_per_atom": 69, "magnetic_order": "none"}, "run_times": {"this_property": ["Our DFT code, r²SCAN single point with Bader charges (8 atoms, 864 k-points): 80 s on 4 vCPUs (Intel Xeon)."]}}